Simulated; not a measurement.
{"formula": "Hf4CoCuAs2", "space_group": "Pm", "property": "electric field gradients and quadrupole couplings", "method": {"name": "r²SCAN", "program": "dft", "known_error": "In our tests on 74 crystals, none a known magnet or with a U, 83 quadrupole couplings lay typically 10% from the measured ones, but small ones can be far off, and in four salts with nearly degenerate d orbitals Fe's Mössbauer splittings were mostly 1.6 to 3 times too large."}, "notes": ["The gradients are for atoms at rest. Vzz is the tensor's principal value of largest size. A coupling is the size of eQVzz/h, for the isotope's tabulated quadrupole moment Q (Stone, IAEA, INDC(NDS)-0833, 2021). A site's number counts its element's sites in the structure's order.", "Spin–orbit coupling is left out, which can move the gradients at and beside Hf. In our tests it moved some heavy elements' by next to nothing, and Bi's in Bi₂Se₃ by over half.", "The gradients are those of the magnetic state, whose order, uneven filling of the orbitals or slight distortion can give a site a gradient or an asymmetry that the structure's symmetry forbids. Where it makes a site's atoms differ, the largest is given. An NQR line leaves out the hyperfine field of that order, which would split it.", "The remaining notes are on the crystal's structure and ground state.", "r²SCAN puts the magnetic metals Cr, Fe and Co too low in energy beside many of their compounds, so one that has been made can seem unstable, most of all where that element is among its competing phases.", "r²SCAN can give a metal moments that are too large, or that the real one lacks, and can choose the wrong order."], "caution": "Some of these results are doubtful; see the notes after them.", "structure": {"cell": {"a": 5.272, "b": 3.657, "c": 7.576, "beta": 109.16}, "sites": [["Hf", "1a", 0, 0, 0], ["Hf", "1a", 0.4795, 0, 0.5032], ["Hf", "1b", 0.0718, 0.5, 0.6597], ["Hf", "1b", 0.5426, 0.5, 0.1336], ["Co", "1a", 0.4001, 0, 0.8715], ["Cu", "1b", 0.1397, 0.5, 0.2832], ["As", "1a", 0.9023, 0, 0.3679], ["As", "1b", 0.64, 0.5, 0.7845]], "relaxed_in": "r²SCAN", "starting_structure": "a calculated one from the Open Quantum Materials Database"}, "values": {"sites": {"Hf1": {"Vzz_1e21_V_per_m2": -14.5, "asymmetry": 0.49, "isotope": "177Hf", "quadrupole_coupling_size_MHz": 1182, "highest_NQR_line_MHz": 247}, "Hf2": {"Vzz_1e21_V_per_m2": 6.48, "asymmetry": 0.31, "isotope": "177Hf", "quadrupole_coupling_size_MHz": 528, "highest_NQR_line_MHz": 112}, "Hf3": {"Vzz_1e21_V_per_m2": -7.19, "asymmetry": 0.83, "isotope": "177Hf", "quadrupole_coupling_size_MHz": 586, "highest_NQR_line_MHz": 116}, "Hf4": {"Vzz_1e21_V_per_m2": 5.01, "asymmetry": 0.34, "isotope": "177Hf", "quadrupole_coupling_size_MHz": 408, "highest_NQR_line_MHz": 86.4}, "Co": {"Vzz_1e21_V_per_m2": -5.81, "asymmetry": 0.17, "isotope": "59Co", "quadrupole_coupling_size_MHz": 59.0, "highest_NQR_line_MHz": 12.6}, "Cu": {"Vzz_1e21_V_per_m2": -4.06, "asymmetry": 0.8, "Vzz_axis": "at 86° to its shortest bond (to As)", "isotope": "63Cu", "quadrupole_coupling_size_MHz": 21.6, "highest_NQR_line_MHz": 11.9}, "As1": {"Vzz_1e21_V_per_m2": 2.85, "asymmetry": 0.36, "isotope": "75As", "quadrupole_coupling_size_MHz": 21.5, "highest_NQR_line_MHz": 11.0}, "As2": {"Vzz_1e21_V_per_m2": 1.84, "asymmetry": 0.82, "isotope": "75As", "quadrupole_coupling_size_MHz": 13.9, "highest_NQR_line_MHz": 7.67}}}, "ground_state": {"method": "r²SCAN", "program": "dft", "energy_above_hull_meV_per_atom": 36, "magnetic_order": "antiferromagnetic"}, "notes_on_the_results": {"notes": ["By Löwdin's projections, Cu's d orbitals hold 9.60 electrons, and dxy + dx²−y² − (dxz + dyz)/2 − dz² is −0.01, with z along the axis of Vzz. These counts move charge from anions to cations, so they compare only between sites with like neighbours, and to about 0.03 electron. A positive imbalance makes Vzz more positive, but uneven p orbitals, which aren't counted, often outweigh it.", "At Hf1, Hf2, Hf3, Hf4, Co, As1 and As2, a coarser mesh of k-points may change the gradient by up to a quarter, or by 0.04 × 10²¹ V/m² where it is small.", "Where the asymmetry is near 1, Vzz's sign and axis say little."]}, "run_times": {"this_property": ["r²SCAN single point with electric field gradients, 2 runs (16 atoms, spin-polarised): 3.6 min (384 k-points) and 7.8 min (700 k-points) on 16 vCPUs (AMD EPYC).", "r²SCAN single point (16 atoms, 384 k-points, spin-polarised): 4.8 min on 16 vCPUs (AMD EPYC).", "Together these used 4.3 vCPU-hours."]}}